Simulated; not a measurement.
{"property": "formation energy and charge levels of a defect in a 2D semiconductor or insulator", "host": "monolayer MoS₂ (2H) under 2% biaxial tension", "formula": "MoS2", "defect": "Ni on a site of Mo", "symbol": "Ni_Mo", "series": ["Atoms on a site of Mo, in monolayer MoS₂ under 2% biaxial tension, with what is put in changing", "Ni_Mo in monolayer MoS₂, with the biaxial strain changing"], "method": "Plane-wave PAW DFT in our DFT code, on a free-standing monolayer that repeats only in its plane, with no symmetry and no vibrations. r²SCAN+rVV10 made 106 rough relaxations in a cell of 48 sites at one k-point, from different sites, remade bonds, random moves and net spins, and from the lowest neutral shapes among 120 relaxations in a learned potential. The search had no starts from the learned potential PET-MAD. In 3,051 other cases its starts gave a neutral form over 0.1 eV (4% of a typical gap) below the other first starts' in 1.0%, and such a form of another defect in 2.4%. That test covered only neutral states. r²SCAN+rVV10 relaxed the lowest few at each charge in the main cell of 108 sites at Γ, and HSE06, which has no dispersion here, relaxed the lowest few of those, and each charge's shape at the next. r²SCAN+rVV10 also tried HSE06's lowest. rev-vdW-DF2 relaxed only r²SCAN+rVV10's lowest, or failing that HSE06's. Each of these three functionals has its own lattice, which is strained and held. Forces were brought under 0.025 eV/Å. The charges from −2 to +2 were tried. The screened hybrid is a single point on HSE06's structure. It is r²SCAN with a share of exact exchange that follows the sheet's calculated screening, from 6% at short range to 100% at long range. Spin–orbit coupling is only in the values that name it, which are single points with any moment along the normal. Each listed charge's lowest state in the main cell was tested by our DFT code's search for lower electronic states. A charged cell is corrected to a lone defect by our own form of the dielectric-slab correction (after Komsa and others, Phys. Rev. X 4, 031044), with r²SCAN+rVV10's static polarisabilities and the far atoms' potentials.", "lab_check_and_known_error": "This kind missed its lab check for levels, sites and ionisation energies, and passed it for the type of doping. The levels were measured by tunnelling in Mo and W dichalcogenides on substrates, while these sheets are free, and are themselves uncertain by 0.1 to 0.35 eV. With spin–orbit shifts added, HSE06's one-electron levels missed 21 measured depths by 0.30 eV on average (14% of the gap, against a mark of 10%), mostly by being shallower, and ordered 87% of clearly different pairs rightly. Its charge transition levels missed 12 by 0.29 eV (15%), the screened hybrid's by 0.27 (14%), and both ordered only 55% rightly. HSE06 had the measured type of doping in 24 of 26 cases, and the site, shape or spin in 10 of 14, some of them measured on thicker crystals, and two hosts' ionisation energies missed by 3% on average. Before doubtful measurements were set aside those were 25 of 29, 10 of 15 and, for three hosts, 6%. No formation energy was checked against a measurement. In r²SCAN+rVV10, and mostly in Mo and W dichalcogenides, a cell about twice as large moved formation energies and levels by 0.02 eV on average (under 1% of the mean energy or gap), though a shallow carrier's can move by 0.2. In that functional VASP repeated 49 formation energies to 0.02 eV on average (0.7% of their mean size), and 99 levels to under 0.01 eV (0.3% of the gap). In 59 cases from across this kind, a search with three times the starts found an HSE06 state that was over 0.1 eV lower (4% of a typical gap) at 10 of 195 charges, by up to 0.85 eV, though at none in a Mo or W dichalcogenide.", "definitions": "A defect counts as named while its guests stay near their sites and no other atom leaves its own by most of a bond. Other defects of the same atoms, such as swaps, weren't searched in full. Charge transition levels are thermodynamic, between the lowest shapes and spins found at each charge, and include the weakly screened energy of charging a sheet in vacuum. Of the band gaps, only the screened hybrid's and G₀W₀'s have that energy too, so a level just beyond another method's edge (a negative depth) can be inside a free sheet's gap. The screened hybrid's depths can be a few tenths of an eV too large, as its gap is mostly wider than G₀W₀'s and lacks spin–orbit coupling. A substrate or a dielectric would narrow the gap, and make donors and acceptors shallower. A carrier spreads over the cell if its mean weight on the outer half of the atoms is over 60% of that on all. A charge that is only such a carrier isn't counted, and a method that doesn't hold a charge has no value for its levels. A defect that is positive at mid-gap acts as a donor, and one that is negative as an acceptor, while a neutral one may still be a deep trap. There two charges are given where a level lies within 0.1 eV, and a neutral defect's spread carrier counts as given up. The screening length is 2π times the in-plane polarisability. One-electron levels are Kohn–Sham eigenvalues above that method's valence band, aligned by the far atoms with no charge correction. They're among the ten bands on either side of the last filled one, less those that spread over the cell. Without spin or spin–orbit coupling each holds two electrons. HSE06's solid reservoirs have r²SCAN+rVV10's cells, which are scaled to its own minimum unless they hold layers, chains or molecules. In a limit that is rich in one of the host's elements, the monolayer sets the other's, and no further compound is considered. A method in which the monolayer is unstable against its elements has no such limits. Heights count from the bent sheet, and nearest atoms are in Å from the defect's middle, with z along the normal. Moments are Hirshfeld's. A small v is a vacancy.", "notes": ["The functionals differ over magnetic metals, and HSE06 suits them least, so formation energies from metallic Ni are less sure, though the levels don't rest on that. In HSE06, r²SCAN+rVV10 and rev-vdW-DF2 that metal has 0.9, 0.7 and 0.6 μB, and a cohesion of 3.4, 4.8 and 4.9 eV an atom.", "Ni_Mo(0) has another spin within 0.05 eV in HSE06, so its spin is undecided.", "Ni_Mo(0) has opposed moments in HSE06, which favours them, so it may be a broken-symmetry stand-in for the true spin state. Its largest moment is 0.5 μB there, and 0.4 in r²SCAN+rVV10.", "Ni_Mo(-1) is counted, in r²SCAN+rVV10 and the runs that start from it, with a net spin of 1 μB and another shape. There: One Ni lies 0.24 Å along the normal and 0.60 Å sideways from a site of Mo, with 5 S at 2.22 (×4) and 2.45 Å and 2 Mo at 2.81 Å. From it, that site's other neighbours are 1 S at 3.37 Å.", "Ni_Mo(-1) has another spin within 0.05 eV in HSE06, so its spin is undecided.", "Ni_Mo(-2) has opposed moments in HSE06, which favours them, so it may be a broken-symmetry stand-in for the true spin state. Its largest moment is 0.6 μB there, and 0.5 in r²SCAN+rVV10.", "In r²SCAN+rVV10 the level to the charge +2 lies well inside the valence band, and isn't listed.", "In HSE06 the charge +1 is stable over less than 0.15 eV, which is within the method's error."], "host_values": {"lattice_constants_Å": {"HSE06": [3.213], "r²SCAN+rVV10": [3.236], "rev-vdW-DF2": [3.233]}, "bonds_in_HSE06_Å": {"Mo–S": [2.4]}, "band_gap_eV": {"HSE06": 1.75, "screened hybrid": 2.24, "r²SCAN+rVV10": 1.29, "rev-vdW-DF2": 1.31, "r²SCAN+rVV10 with spin–orbit coupling": 1.29}, "valence_band_from_the_vacuum_eV": {"HSE06": -6.28, "screened hybrid": -6.51, "r²SCAN+rVV10": -6.02, "rev-vdW-DF2": -6.06, "r²SCAN+rVV10 with spin–orbit coupling": -6.01}, "static_screening_length_in_r²SCAN+rVV10_Å": 43.9, "formation_energy_eV_per_formula_unit": {"HSE06": -2.88, "r²SCAN+rVV10": -2.74, "rev-vdW-DF2": -2.64}}, "formation_energy_when_neutral_eV": {"from fcc Ni and bcc Mo": {"HSE06": 4.74, "r²SCAN+rVV10": 4.42, "rev-vdW-DF2": 4.36}, "on the two limits": "They are lower bounds, since a guest's own compounds with the host's elements may form first, which can raise them by several eV.", "Mo-rich, with Ni from fcc Ni": {"HSE06": 4.74, "r²SCAN+rVV10": 4.42, "rev-vdW-DF2": 4.36}, "S-rich, with Ni from fcc Ni": {"HSE06": 1.86, "r²SCAN+rVV10": 1.68, "rev-vdW-DF2": 1.72}}, "charge_with_the_Fermi_level_at_mid_gap": {"HSE06": "0", "screened hybrid": "0", "r²SCAN+rVV10": "0", "rev-vdW-DF2": "0"}, "charges_stable_within_the_gap": {"HSE06": [1, 0, -1], "screened hybrid": [1, 0, -1]}, "charge_transition_levels": [{"transition": "(+1/0)", "from_the_vacuum_eV": {"HSE06": -6.13, "screened hybrid": -6.11, "r²SCAN+rVV10": -6.09, "rev-vdW-DF2": -6.09, "r²SCAN+rVV10 with spin–orbit coupling": -6.09}, "above_the_valence_band_eV": {"HSE06": 0.15, "screened hybrid": 0.4, "r²SCAN+rVV10": -0.07, "rev-vdW-DF2": -0.03, "r²SCAN+rVV10 with spin–orbit coupling": -0.07}, "below_the_conduction_band_eV": {"HSE06": 1.61, "screened hybrid": 1.84, "r²SCAN+rVV10": 1.37, "rev-vdW-DF2": 1.34, "r²SCAN+rVV10 with spin–orbit coupling": 1.36}}, {"transition": "(0/-1)", "caution": "Some of these results are doubtful; see the notes after them.", "from_the_vacuum_eV": {"HSE06": -5.14, "screened hybrid": -4.98, "r²SCAN+rVV10": -5.03, "rev-vdW-DF2": -5.05, "r²SCAN+rVV10 with spin–orbit coupling": -5.03}, "above_the_valence_band_eV": {"HSE06": 1.14, "screened hybrid": 1.52, "r²SCAN+rVV10": 0.99, "rev-vdW-DF2": 1.0, "r²SCAN+rVV10 with spin–orbit coupling": 0.99}, "below_the_conduction_band_eV": {"HSE06": 0.61, "screened hybrid": 0.72, "r²SCAN+rVV10": 0.31, "rev-vdW-DF2": 0.31, "r²SCAN+rVV10 with spin–orbit coupling": 0.3}, "notes_on_the_results": {"caution": ["At the charge -1, r²SCAN+rVV10 has another shape or spin than HSE06, and rev-vdW-DF2 starts from that."]}}, {"transition": "(-1/-2)", "caution": "Some of these results are doubtful; see the notes after them.", "from_the_vacuum_eV": {"HSE06": -4.17, "screened hybrid": -4.17, "r²SCAN+rVV10": -4.16, "rev-vdW-DF2": -4.1, "r²SCAN+rVV10 with spin–orbit coupling": -4.16}, "above_the_valence_band_eV": {"HSE06": 2.11, "screened hybrid": 2.33, "r²SCAN+rVV10": 1.85, "rev-vdW-DF2": 1.96, "r²SCAN+rVV10 with spin–orbit coupling": 1.85}, "below_the_conduction_band_eV": {"HSE06": -0.36, "screened hybrid": -0.1, "r²SCAN+rVV10": -0.56, "rev-vdW-DF2": -0.64, "r²SCAN+rVV10 with spin–orbit coupling": -0.56}, "notes_on_the_results": {"caution": ["At the charge -1, r²SCAN+rVV10 has another shape or spin than HSE06, and rev-vdW-DF2 starts from that."]}}], "agreement_of_the_methods": "HSE06, r²SCAN+rVV10 and rev-vdW-DF2 agree on the sign of the formation energy from the elements, and span 0.38 eV, or 8% of the largest. HSE06, screened hybrid, r²SCAN+rVV10 and rev-vdW-DF2 agree on its charge at mid-gap. From the vacuum, the 4 functionals' (+1/0) levels span 0.04 eV, or 2% of HSE06's gap. From the vacuum, the 4 functionals' (0/-1) levels span 0.16 eV, or 9% of HSE06's gap. From the vacuum, the 4 functionals' (-1/-2) levels span 0.07 eV, or 4% of HSE06's gap.", "states": [{"charge": 1, "method": "HSE06", "net_spin_μB": 1, "structure": "One Ni lies 0.21 Å along the normal and 0.55 Å sideways from a site of Mo, with 5 S at 2.21 (×2), 2.24 (×2) and 2.52 Å and 3 Mo at 2.82, 2.84 and 3.26 Å. From it, that site's other neighbours are 1 S at 3.36 Å.", "largest_moments_μB": ["Mo 0.42", "Mo 0.35", "Mo 0.21", "S -0.12", "Ni 0.10", "Mo 0.05", "S 0.05"], "Bader_charges_e": ["Ni +0.55"], "one_electron_levels_in_the_gap_eV": {"HSE06": ["0.80: up, empty, 58% on Mo, 38% on S", "1.01: up, empty, 51% on Mo, 34% on S, 15% on Ni", "0.88: down, empty, 64% on Mo, 31% on S, 5% on Ni", "1.08: down, empty, 47% on Mo, 37% on S, 16% on Ni", "1.24: down, empty, 66% on Mo, 28% on S, 6% on Ni"], "r²SCAN+rVV10 with spin–orbit coupling": ["0.36: empty", "0.40: empty", "0.56: empty", "0.60: empty", "0.67: empty", "0.97: empty", "1.05: empty"]}, "charge_correction_eV": 0.71, "nearest_atoms": ["Ni 0.00 0.00 -0.21", "S 0.06 2.29 -1.25", "S -1.65 -0.47 -1.60", "S 1.68 -0.43 -1.58", "S 1.55 -0.35 1.36", "S -1.53 -0.40 1.38", "S 0.05 2.71 1.77", "Mo -1.62 -2.30 -0.08", "Mo 1.69 -2.28 -0.07", "Mo 3.30 0.56 -0.02", "Mo -1.51 3.40 0.17", "Mo -3.21 0.51 -0.02", "Mo 1.66 3.40 0.15", "S 0.05 -3.21 -1.59", "S 0.04 -3.17 1.45"], "next_states_found": [{"higher_by_eV": {"HSE06": 0.06}, "net_spin_μB": 3, "structure": "One Ni lies 0.09 Å along the normal and 0.58 Å sideways from a site of Mo, with 5 S at 2.23 (×4) and 2.58 Å and 2 Mo at 2.81 Å. From it, that site's other neighbours are 1 S at 2.99 Å."}, {"higher_by_eV": {"HSE06": 0.08}, "net_spin_μB": 1, "structure": "One Ni lies 0.13 Å along the normal and 0.59 Å sideways from a site of Mo, with 5 S at 2.23 (×4) and 2.49 Å and 2 Mo at 2.80 Å. From it, that site's other neighbours are 1 S at 3.09 Å. Its moments are opposed (a broken-symmetry state), so this isn't a true gap between multiplets."}]}, {"charge": 0, "method": "HSE06", "net_spin_μB": 0, "structure": "One Ni lies 0.21 Å along the normal and 0.58 Å sideways from a site of Mo, with 5 S at 2.21 (×4) and 2.49 Å and 4 Mo at 2.81 (×2) and 3.33 (×2) Å. From it, that site's other neighbours are 1 S at 3.34 Å.", "largest_moments_μB": ["Mo 0.48", "Mo -0.48", "Mo -0.33", "Mo 0.33"], "Bader_charges_e": ["Ni +0.57"], "one_electron_levels_in_the_gap_eV": {"HSE06": ["0.01: up, filled, 74% on S, 22% on Mo", "0.16: up, filled, 58% on Mo, 39% on S", "1.23: up, empty, 49% on Mo, 36% on S, 15% on Ni", "1.33: up, empty, 65% on Mo, 30% on S, 5% on Ni", "0.01: down, filled, 74% on S, 22% on Mo", "0.16: down, filled, 58% on Mo, 39% on S", "1.23: down, empty, 49% on Mo, 36% on S, 15% on Ni", "1.33: down, empty, 65% on Mo, 30% on S, 5% on Ni"], "r²SCAN+rVV10 with spin–orbit coupling": ["0.16 (×2): filled", "0.76 (×2): empty", "0.80 (×2): empty", "1.22 (×2): empty"]}, "nearest_atoms": ["Ni 0.00 0.00 0.22", "S -1.96 -1.13 1.24", "S 1.20 -1.24 1.60", "S -0.48 1.66 1.60", "S 1.06 -1.16 -1.35", "S -0.48 1.50 -1.35", "S -2.33 -1.35 -1.76", "Mo 2.79 -0.32 0.09", "Mo 1.12 2.57 0.08", "Mo -3.75 -0.32 -0.15", "Mo -2.15 -3.09 -0.15", "Mo -2.13 2.55 0.02", "Mo 1.14 -3.12 0.02", "S 2.74 1.59 1.60", "S 2.71 1.56 -1.44"], "next_states_found": [{"higher_by_eV": {"HSE06": 0.02}, "net_spin_μB": 2, "structure": "One Ni lies 0.21 Å along the normal and 0.55 Å sideways from a site of Mo, with 5 S at 2.21 (×2), 2.23 (×2) and 2.49 Å and 4 Mo at 2.82 (×2) and 3.34 (×2) Å. From it, that site's other neighbours are 1 S at 3.34 Å."}, {"higher_by_eV": {"HSE06": 0.09}, "net_spin_μB": 4, "structure": "One Ni lies 0.12 Å sideways from a site of Mo, with 6 S at 2.42 (×4) and 2.45 (×2) Å and 4 Mo at 3.14 (×2) and 3.30 (×2) Å."}]}, {"charge": -1, "method": "HSE06", "net_spin_μB": 5, "structure": "One Ni lies on a site of Mo, with 6 S at 2.43 Å and 6 Mo at 3.27 Å.", "largest_moments_μB": ["Ni 1.56", "Mo 0.36", "Mo 0.36", "Mo 0.36", "Mo 0.36", "Mo 0.36", "Mo 0.36"], "Bader_charges_e": ["Ni +0.80"], "one_electron_levels_in_the_gap_eV": {"HSE06": ["0.03 (×2): up, filled, 84% on S, 11% on Ni, 5% on Mo", "0.30 (×2): up, filled, 58% on Mo, 37% on S, 5% on Ni", "0.44: up, filled, 65% on Mo, 29% on S, 5% on Ni", "1.61 (×3): down, empty, 61% on Mo, 31% on S, 9% on Ni"], "r²SCAN+rVV10 with spin–orbit coupling": ["0.06: filled", "0.23: filled", "0.33: filled", "0.52 (×2): filled", "0.89: empty", "0.93: empty", "1.06: empty"]}, "charge_correction_eV": 0.75, "nearest_atoms": ["Ni 0.00 0.00 0.00", "S 0.00 1.90 1.51", "S 0.00 1.90 -1.51", "S 1.65 -0.95 1.51", "S -1.65 -0.95 1.51", "S -1.65 -0.95 -1.51", "S 1.65 -0.95 -1.51", "Mo 1.66 -2.82 0.00", "Mo 3.27 -0.03 0.00", "Mo -1.66 -2.82 0.00", "Mo -1.61 2.84 0.00", "Mo 1.61 2.84 0.00", "Mo -3.27 -0.03 0.00"], "next_states_found": [{"higher_by_eV": {"HSE06": 0.05}, "net_spin_μB": 1, "structure": "One Ni lies 0.69 Å sideways from a site of Mo, with 4 S at 2.20 Å and 4 Mo at 2.75 (×2) and 3.33 (×2) Å. From it, that site's other neighbours are 2 S at 3.10 and 3.16 Å. Its moments are opposed (a broken-symmetry state), so this isn't a true gap between multiplets."}, {"higher_by_eV": {"HSE06": 0.06}, "net_spin_μB": 3, "structure": "One Ni lies 0.16 Å along the normal and 0.58 Å sideways from a site of Mo, with 5 S at 2.21 (×4) and 2.70 Å and 4 Mo at 2.82 (×2) and 3.32 (×2) Å. From it, that site's other neighbours are 1 S at 3.30 Å."}]}, {"charge": -2, "method": "HSE06", "net_spin_μB": 0, "structure": "One Ni lies 0.72 Å sideways from a site of Mo, with 4 S at 2.19 Å and 2 Mo at 2.73 Å. From it, that site's other neighbours are 2 S at 3.15 Å.", "largest_moments_μB": ["Mo 0.58", "Mo 0.58", "Ni -0.34", "Mo -0.29", "Mo -0.29", "Mo -0.21", "Mo -0.21"], "Bader_charges_e": ["Ni +0.59"], "one_electron_levels_in_the_gap_eV": {"HSE06": ["0.16: up, filled, 91% on S, 6% on Mo", "0.55 (×2): up, filled, 62% on Mo, 35% on S", "1.72: up, empty, 60% on Mo, 22% on S, 18% on Ni", "0.39: down, filled, 91% on S, 6% on Mo", "0.60: down, filled, 55% on Mo, 32% on S, 13% on Ni", "0.66: down, filled, 67% on Mo, 31% on S", "1.69: down, empty, 65% on Mo, 34% on S"], "r²SCAN+rVV10 with spin–orbit coupling": ["0.26: filled", "0.40: filled", "0.54: filled", "0.64 (×2): filled", "0.67: filled", "1.20 (×2): empty"]}, "charge_correction_eV": 2.93, "nearest_atoms": ["Ni 0.00 0.00 0.00", "S -0.58 1.52 1.47", "S -0.58 1.52 -1.47", "S 1.02 -1.26 1.47", "S 1.02 -1.26 -1.47", "S -2.38 -1.38 1.52", "S -2.38 -1.38 -1.52", "Mo 2.71 -0.37 0.00", "Mo 1.04 2.53 0.00", "Mo 1.04 -3.19 0.00", "Mo -2.24 2.49 0.00", "Mo -3.92 -0.44 0.00", "Mo -2.34 -3.18 0.00", "S 2.63 1.52 1.52", "S 2.63 1.52 -1.52"], "next_states_found": [{"higher_by_eV": {"HSE06": 0.07}, "net_spin_μB": 2, "structure": "One Ni lies 0.12 Å along the normal and 0.67 Å sideways from a site of Mo, with 4 S at 2.20 Å and 2 Mo at 2.77 Å. From it, that site's other neighbours are 2 S at 2.83 and 3.29 Å."}, {"higher_by_eV": {"HSE06": 0.07}, "net_spin_μB": 2, "structure": "One Ni lies 0.70 Å sideways from a site of Mo, with 4 S at 2.19 Å and 2 Mo at 2.75 Å. From it, that site's other neighbours are 2 S at 3.12 Å."}]}], "lowest_neutral_shapes_of_the_search": [{"method": "r²SCAN+rVV10, roughly, in the small cell", "above_the_lowest_eV": 0.0, "net_spin_μB": 2, "structure": "One Ni lies 0.24 Å along the normal and 0.53 Å sideways from a site of Mo, with 5 S at 2.21 (×2), 2.24 (×2) and 2.42 Å and 2 Mo at 2.85 Å. From it, that site's other neighbours are 1 S at 3.33 Å."}, {"method": "r²SCAN+rVV10, roughly, in the small cell", "above_the_lowest_eV": 0.24, "net_spin_μB": 0, "structure": "One S lies 1.10 Å inwards and 0.45 Å sideways from a site of S, with 1 S at 2.06 Å, 1 Ni at 2.21 Å and 2 Mo at 2.37 Å. One Ni lies 0.13 Å along the normal and 0.77 Å sideways from a site of Mo, with 5 S at 2.22 Å and 2 Mo at 2.70 Å. From it, that site's other neighbours are 1 S at 3.21 Å. Those two sites are 2.42 Å apart."}, {"method": "r²SCAN+rVV10, roughly, in the small cell", "above_the_lowest_eV": 0.24, "net_spin_μB": 4, "structure": "One Ni lies 0.13 Å sideways from a site of Mo, with 6 S at 2.40 (×4) and 2.47 (×2) Å and 4 Mo at 3.13 (×2) and 3.30 (×2) Å."}], "run_times": ["r²SCAN+rVV10 single point in our DFT code (48 atoms): 21 s on 4 vCPUs (Intel Xeon).", "r²SCAN+rVV10 rough relaxations of the search, up to eight in turn, in our DFT code, 23 runs (48 atoms): 78 to 2,259 s each on 4 vCPUs (AMD EPYC 9755).", "relaxations with a learned potential, and not DFT (48 atoms): 3 s on one shared H100.", "r²SCAN+rVV10 single point in our DFT code, 6 runs (108 atoms): 36 to 196 s each on 16 vCPUs (AMD EPYC 9755, Intel Xeon).", "r²SCAN+rVV10 relaxation in our DFT code, 26 runs (108 atoms): 91 to 345 s each on 16 vCPUs (AMD EPYC 9755, Intel Xeon 6975P-C).", "HSE06 single point in our DFT code (108 atoms): 9 s on one H200.", "HSE06 relaxation in our DFT code, 23 runs (108 atoms): 12 to 45 s each on one H100.", "HSE06 search for a lower electronic state in our DFT code, 8 runs (108 atoms): 37 to 91 s each on one H100.", "r²SCAN+rVV10 search for a lower electronic state in our DFT code, 7 runs (108 atoms): 566 to 1,441 s each on 16 vCPUs (AMD EPYC 9755).", "screened hybrid single point in our DFT code (108 atoms): 485 s on 16 vCPUs (AMD EPYC).", "screened hybrid single point with a search for a lower electronic state in our DFT code, 4 runs (108 atoms): 69 to 97 s each on one H100.", "rev-vdW-DF2 single point in our DFT code (108 atoms): 69 s on 16 vCPUs (Intel Xeon).", "rev-vdW-DF2 relaxation with a search for a lower electronic state in our DFT code, 4 runs (108 atoms): 294 to 450 s each on 16 vCPUs (AMD EPYC 9755).", "r²SCAN+rVV10 spin–orbit single point in our DFT code (108 atoms): 188 s on 32 vCPUs (Intel Xeon).", "r²SCAN+rVV10 spin–orbit single point with a search for a lower electronic state in our DFT code, 4 runs (108 atoms): 33 to 42 s each on one H100."]}